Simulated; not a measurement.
{"formula": "Nb2InB", "space_group": "R-3m", "property": "orbital make-up of the electronic states", "method": {"name": "r²SCAN, with Löwdin's projections of the states", "program": "our DFT code", "known_error": "In our tests on 61 crystals, our DFT code and VASP agreed within 0.05 eV on a centre and 1 point on a share nine times in ten, but another choice of orbitals often changes a share by 10 to 60% of itself, and typically moves a centre by 0.1 eV, or by 0.3 for an early metal's d and 0.7 for a metal's p."}, "notes": ["Our DFT code projects the states on free atoms' orbitals, made orthogonal by Löwdin's method, and our own script averages over energy, so counts and shares are approximate.", "A shell's centre is the mean energy of the middle 80% of its filled states, over all its element's atoms, and its marks are the means around their 10% and 90% points. Its count includes its share of the bonds, so a formally empty shell has one too.", "Energies are from the Fermi level, and states are counted down to −17 eV. A shell may have gaps between its marks, so its centre is a mean and needn't be a level. Weight in a distant band can pull a mark far out, and the centre too.", "Densities of states are of both spins, and are converged to about 5%, except beside narrow peaks and in dips. Those at the Fermi level are averaged over about 0.1 eV, so beside a steep edge they take in its tail.", "The rest of the states lies in shells that aren't named, such as most elements' outer s, or in no orbital, as between the atoms. Most metals' empty p shells aren't projected on, so their neighbours' counts and shares take in part of that weight.", "These states are calculated without spin–orbit coupling, which would split In 5p."], "values": {"filled_shells": {"Nb 4d": {"electrons_per_atom": 4.1, "centre_eV": -2.48, "lower_mark_eV": -5.9, "upper_mark_eV": -0.6}, "In 5s": {"electrons_per_atom": 1.1, "centre_eV": -5.65, "lower_mark_eV": -8.5, "upper_mark_eV": -2.5}, "In 5p": {"electrons_per_atom": 2.1, "centre_eV": -2.91, "lower_mark_eV": -7.1, "upper_mark_eV": -0.8}, "B 2p": {"electrons_per_atom": 2.4, "centre_eV": -3.0, "lower_mark_eV": -4.6, "upper_mark_eV": -1.7}}, "states_at_the_fermi_level_per_eV_per_atom": 0.23, "mean_states_per_eV_per_atom_in_ranges_from_the_fermi_level": {"−1.5 to 0 eV": 0.47, "−0.3 to 0 eV": 0.29, "0 to 0.3 eV": 0.26, "0 to 1.5 eV": 0.65}, "shares_at_the_fermi_level_percent": {"Nb 4d": 83, "In 5p": 10, "B 2p": 4, "In 5s": 1, "the rest": 3}, "states_at_the_fermi_level_per_eV_per_atom_of_its_element": {"Nb 4d": 0.38, "In 5s": 0.005, "In 5p": 0.087, "B 2p": 0.034}}, "structure": {"cell": {"a": 3.225, "c": 22.031}, "sites": [["Nb", "6c", 0, 0, 0.2231], ["In", "3a", 0, 0, 0], ["B", "3b", 0, 0, 0.5]], "relaxed_in": "r²SCAN", "starting_structure": "a calculated one from the Alexandria database"}, "ground_state": {"method": "r²SCAN", "program": "our DFT code", "energy_above_hull_meV_per_atom": 73, "magnetic_order": "none"}, "notes_on_the_results": {"notes": ["Within 1.5 eV of the Fermi level the density of states, per eV and atom and averaged over about 0.1 eV, is highest (1.31) at +1.25 eV. Within 1.5 eV of the Fermi level it is lowest (0.21) at +0.05 eV.", "The remaining notes are on the crystal's structure and ground state.", "Another structure of this formula, one from OQMD in space group P6_3/mmc, lies 54 meV per atom below the crystal."]}, "run_times": {"this_property": ["Our DFT code, r²SCAN single point with density of states (4 atoms, 13×13×13 k-mesh, 24×24×24 k-mesh for the density of states): 30 s on 16 vCPUs (Intel Xeon)."]}}